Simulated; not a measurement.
{"material": "amorphous SiO₂/largely crystalline HfO₂ with an oxide layer of 75% Zr and 25% B", "family": "dipole layers between amorphous silica and largely crystalline hafnia", "design": {"dopant": "B", "codopant": "Zr", "share": 75}, "added_cations_1e14_per_cm2": {"B": 1.81, "Zr": 5.44}, "method": "Learned potentials made this structure. NEP89 quenched the two films, and PET-MAD relaxed them, and then, with every mass set to 25 u, melted the middle of the stack at 5000 K, held it at 3200 K for 4.5 ps, cooled it to 1400 K in 9 ps and then to 100 K, and relaxed it. r²SCAN at 500 eV (PAW, Γ point, dipole correction) then relaxed it for up to 12 steps, towards 0.12 eV/Å. Atoms tagged 0 stayed where the potentials put them, and those tagged 2 moved as one body. The undoped stacks' and crystalline oxides' values were calculated beforehand in the DFT code, with the same PAW files. A threshold shift is the vacuum step of a blank, which is the same stack with a layer of HfO₂, less this stack's.", "check_against_measurements": "This method missed its check: for six elements, differences between mean shifts were 0.32 V off, where 0.25 was allowed and predicting no change gives 0.44. That supports a large change's direction, and not its size. The other quantities are unchecked. No measured shift was compared for B. No measured shift was compared for Zr.", "limits": "There is no silicon channel, gate metal or fixed charge, and the layer was put at the interface by hand. The potentials have no explicit long-range electrostatics. PET-MAD's energies favour large dipoles more than r²SCAN's do, so it probably exaggerates differences between layers. The slab's free faces can set its gap. The melt's height is fixed by an assumed volume for each oxide, which the added thickness mostly repeats.", "note": "This is one small glass. Its step scatters from glass to glass by 0.6 to 1.2 V, depending on the layer, so only the mean of many is a prediction. A state's shares are as the DFT code divides it among the atoms, and another division would give other shares.", "zero_of_the_shifts": "The blank only adds HfO₂ to HfO₂, which should shift nothing, yet its vacuum step lies 0.26 ± 0.05 V from that of the stack with no layer, for an unknown cause. So the zero of these shifts is unsure by about that much, and those from the blank were mostly more negative than the measured ones. This layer's mean shift is negative from the blank and positive from the stack with no layer, so the calculation doesn't show which way it moves a threshold.", "threshold_shift_of_all_cells_V": {"mean": -0.106, "standard_error": 0.074, "cells": 128, "mean_from_the_stack_with_no_layer": 0.158}, "r2SCAN": {"vacuum_step_hafnia_less_silica_eV": -1.643, "slab_gap_eV": 4.525, "highest_filled_state_shares": {"O": 0.95, "Si": 0.0, "Hf": 0.03, "Zr": 0.02, "B": 0.0}, "lowest_empty_state_shares": {"O": 0.39, "Si": 0.0, "Hf": 0.33, "Zr": 0.28, "B": 0.0}, "threshold_shift_V": 0.675, "largest_force_left_eV_per_angstrom": 0.062, "dopants": {"B": {"effective_coordination_number": 2.49, "oxygen_bond_angstrom": 1.307, "share_of_its_oxygens_on_Si": 0.4, "share_of_its_oxygens_on_Hf": 0.2}, "Zr": {"effective_coordination_number": 5.31, "oxygen_bond_angstrom": 2.074, "share_of_its_oxygens_on_Si": 0.08, "share_of_its_oxygens_on_Hf": 0.75}}, "Si_O_Si_bridges": 44, "oxygens_on_one_Si": 8, "O_O_bonds": 0}, "structure_from_the_learned_potentials": {"cell_angstrom": [10.5, 10.5, 29.0], "elements": "O O O Si O O Si O O Si Si Si O O Si Si O Si O Si O Si Si Si O O Si O Si O O O Si Si O O Si O O Si O O Si O O O O O O O O O O Si O Si Si O O Si O O O O O O O O Si O O O O Hf Hf O O O O O O O O Hf Hf O O Hf O O O Hf O O O O Hf Hf O O O O Hf O Hf O O O Hf O Hf Hf O O O O O Hf Hf Hf O O O Hf Hf O O Hf O Hf O O O Hf O Hf O O O O Hf O Hf O O O O O Zr O O O B Zr O O O O O O O O B Zr Zr Zr Zr", "tags": "01101111001111000100001000001101110101111011110100001100111001111000101021211221222121121211111111222211122221221211122112212211122222112112221111111111111111111111111", "positions_angstrom": [[9.99, 1.163, 5.267], [7.796, 3.666, 9.97], [8.164, 2.692, 12.343], [6.334, 0.602, 7.056], [10.33, 8.569, 9.222], [2.817, 1.291, 15.139], [1.91, 2.382, 11.625], [0.27, 9.639, 11.595], [8.33, 4.993, 7.759], [7.31, 4.896, 9.023], [0.574, 1.674, 9.036], [4.622, 9.18, 9.551], [8.321, 9.581, 10.484], [1.073, 2.686, 10.23], [10.016, 8.405, 7.647], [2.273, 7.023, 6.877], [2.165, 5.665, 5.979], [8.02, 6.405, 11.254], [5.89, 4.426, 8.343], [10.462, 2.546, 6.056], [2.137, 4.033, 8.048], [7.879, 7.685, 5.833], [4.324, 4.31, 11.532], [8.198, 4.75, 6.142], [9.816, 9.944, 7.146], [5.176, 10.099, 6.504], [4.969, 8.501, 6.726], [7.59, 0.715, 6.038], [6.21, 5.635, 13.413], [7.071, 6.232, 9.933], [8.616, 7.689, 7.271], [4.805, 5.48, 12.58], [0.412, 5.986, 11.323], [9.883, 9.75, 10.252], [2.608, 6.528, 8.402], [9.029, 7.469, 14.65], [9.007, 10.452, 5.821], [1.054, 7.406, 11.641], [3.865, 4.892, 10.083], [6.992, 10.323, 10.035], [3.109, 9.088, 10.196], [3.49, 7.952, 6.282], [7.854, 8.057, 13.669], [9.453, 6.063, 10.627], [9.935, 0.775, 9.726], [5.613, 3.347, 11.428], [8.546, 9.016, 5.07], [0.177, 5.118, 12.664], [6.987, 0.029, 8.422], [0.841, 7.789, 6.926], [8.214, 6.169, 5.3], [1.482, 3.083, 5.695], [5.872, 9.241, 10.554], [7.096, 2.76, 11.132], [6.249, 7.796, 5.988], [5.566, 3.624, 6.944], [2.517, 5.143, 9.21], [3.024, 8.631, 15.92], [1.822, 0.654, 8.789], [2.477, 4.132, 6.463], [10.492, 2.224, 7.638], [2.736, 1.021, 11.278], [6.808, 1.249, 10.707], [4.372, 0.288, 9.157], [8.195, 7.756, 12.111], [5.664, 2.043, 7.257], [4.088, 3.887, 6.316], [4.992, 8.235, 8.315], [2.913, 0.217, 9.89], [6.736, 4.058, 5.896], [1.324, 5.246, 10.257], [9.41, 3.754, 5.712], [3.52, 0.39, 21.916], [9.048, 0.43, 19.843], [2.108, 5.647, 22.401], [5.275, 3.928, 18.166], [2.333, 9.222, 20.207], [8.729, 2.148, 23.881], [8.731, 9.144, 23.882], [10.206, 5.616, 20.031], [0.993, 0.398, 22.116], [6.244, 3.899, 22.116], [0.671, 9.148, 23.928], [3.777, 3.9, 19.718], [10.025, 0.397, 23.508], [0.837, 2.26, 12.828], [5.227, 7.384, 18.241], [2.109, 9.147, 22.402], [6.471, 7.172, 13.934], [8.73, 5.649, 23.884], [10.14, 9.125, 20.04], [6.433, 2.126, 18.501], [7.599, 2.185, 20.238], [0.782, 6.136, 16.325], [4.884, 5.633, 20.017], [7.632, 0.403, 18.398], [3.728, 7.371, 19.755], [9.789, 3.444, 13.129], [8.772, 7.392, 21.924], [3.479, 9.145, 23.874], [8.773, 0.393, 21.925], [0.67, 2.148, 23.929], [9.045, 3.904, 19.803], [10.247, 7.342, 18.274], [1.029, 2.241, 18.541], [6.245, 0.4, 22.116], [3.519, 3.894, 21.918], [0.991, 3.897, 22.113], [4.772, 7.397, 23.503], [4.876, 2.049, 19.831], [7.36, 9.148, 22.409], [2.107, 2.148, 22.401], [7.631, 9.178, 20.319], [5.918, 2.148, 23.93], [7.655, 5.805, 16.681], [2.417, 3.909, 18.239], [0.847, 2.227, 16.364], [4.772, 0.396, 23.502], [10.025, 3.897, 23.507], [0.989, 9.142, 18.512], [2.358, 2.082, 20.164], [0.994, 7.396, 22.115], [6.246, 7.399, 22.118], [1.113, 5.616, 18.384], [4.772, 3.897, 23.502], [5.919, 5.647, 23.93], [7.745, 3.745, 18.187], [7.116, 0.074, 15.535], [10.484, 0.459, 18.371], [7.359, 2.148, 22.408], [3.477, 2.145, 23.872], [3.479, 5.648, 23.873], [0.672, 5.646, 23.928], [10.024, 7.396, 23.507], [2.504, 0.292, 18.035], [9.102, 7.336, 19.957], [3.521, 7.393, 21.917], [4.871, 9.18, 19.998], [7.736, 7.435, 18.512], [8.77, 3.896, 21.925], [7.36, 5.648, 22.41], [5.919, 9.15, 23.929], [3.707, 0.353, 19.754], [7.626, 5.57, 20.232], [6.95, 1.994, 16.321], [2.299, 7.434, 18.33], [5.303, 10.365, 15.093], [10.147, 2.204, 20.09], [6.371, 5.665, 18.575], [1.125, 8.693, 13.588], [7.459, 8.975, 16.622], [5.12, 0.224, 17.897], [0.821, 8.587, 12.288], [6.444, 9.102, 18.656], [9.262, 3.595, 14.981], [6.327, 4.535, 14.58], [7.476, 5.344, 12.379], [3.012, 3.5, 12.057], [7.769, 9.658, 13.916], [0.19, 8.949, 16.496], [2.389, 5.63, 20.187], [10.394, 3.908, 18.232], [1.788, 1.797, 15.674], [8.876, 7.442, 16.66], [3.768, 10.345, 16.304], [7.629, 3.907, 15.948], [1.301, 7.82, 15.364]]}, "structure_after_r2SCAN": {"cell_angstrom": [10.5, 10.5, 29.0], "elements": "O O O Si O O Si O O Si Si Si O O Si Si O Si O Si O Si Si Si O O Si O Si O O O Si Si O O Si O O Si O O Si O O O O O O O O O O Si O Si Si O O Si O O O O O O O O Si O O O O Hf Hf O O O O O O O O Hf Hf O O Hf O O O Hf O O O O Hf Hf O O O O Hf O Hf O O O Hf O Hf Hf O O O O O Hf Hf Hf O O O Hf Hf O O Hf O Hf O O O Hf O Hf O O O O Hf O Hf O O O O O Zr O O O B Zr O O O O O O O O B Zr Zr Zr Zr", "tags": "01101111001111000100001000001101110101111011110100001100111001111000101021211221222121121211111111222211122221221211122112212211122222112112221111111111111111111111111", "positions_angstrom": [[9.99, 1.163, 5.267], [7.754, 3.645, 9.965], [8.06, 2.696, 12.342], [6.334, 0.602, 7.056], [10.337, 8.527, 9.22], [2.113, 0.881, 15.336], [1.751, 2.254, 11.631], [0.135, 9.535, 11.638], [8.33, 4.993, 7.759], [7.31, 4.896, 9.023], [0.494, 1.597, 9.032], [4.567, 9.16, 9.55], [8.261, 9.422, 10.438], [0.984, 2.619, 10.216], [10.016, 8.405, 7.647], [2.273, 7.023, 6.877], [2.165, 5.665, 5.979], [7.861, 6.391, 11.342], [5.89, 4.426, 8.343], [10.462, 2.546, 6.056], [2.137, 4.033, 8.048], [7.879, 7.685, 5.833], [4.194, 4.166, 11.52], [8.198, 4.75, 6.142], [9.816, 9.944, 7.146], [5.176, 10.099, 6.504], [4.969, 8.501, 6.726], [7.59, 0.715, 6.038], [6.01, 5.448, 13.457], [7.025, 6.212, 9.948], [8.616, 7.689, 7.271], [4.617, 5.296, 12.622], [0.324, 5.921, 11.396], [9.821, 9.667, 10.258], [2.608, 6.528, 8.402], [8.642, 7.363, 14.827], [9.007, 10.452, 5.821], [0.989, 7.32, 11.786], [3.746, 4.83, 10.111], [6.973, 10.261, 10.026], [3.051, 8.99, 10.163], [3.49, 7.952, 6.282], [7.489, 7.938, 13.806], [9.34, 6.117, 10.794], [9.853, 0.698, 9.731], [5.511, 3.242, 11.357], [8.546, 9.016, 5.07], [0.074, 4.985, 12.702], [6.987, 0.029, 8.422], [0.841, 7.789, 6.926], [8.214, 6.169, 5.3], [1.482, 3.083, 5.695], [5.809, 9.238, 10.557], [7.028, 2.723, 11.098], [6.249, 7.796, 5.988], [5.566, 3.624, 6.944], [2.431, 5.148, 9.219], [2.359, 8.236, 16.031], [1.722, 0.553, 8.781], [2.477, 4.132, 6.463], [10.492, 2.224, 7.638], [2.529, 0.859, 11.302], [6.847, 1.184, 10.714], [4.269, 0.267, 9.192], [7.896, 7.727, 12.25], [5.664, 2.043, 7.257], [4.088, 3.887, 6.316], [4.992, 8.235, 8.315], [2.797, 0.114, 9.896], [6.736, 4.058, 5.896], [1.193, 5.258, 10.233], [9.41, 3.754, 5.712], [2.752, 0.137, 22.102], [8.319, 0.193, 20.034], [1.339, 5.393, 22.586], [4.513, 3.665, 18.349], [1.602, 8.959, 20.413], [7.96, 1.895, 24.066], [7.962, 8.891, 24.067], [9.437, 5.376, 20.209], [0.224, 0.144, 22.301], [5.475, 3.645, 22.302], [-0.098, 8.894, 24.113], [3.04, 3.641, 19.895], [9.256, 0.143, 23.693], [0.66, 2.166, 12.826], [4.5, 7.125, 18.391], [1.34, 8.893, 22.587], [6.167, 6.971, 14.044], [7.961, 5.395, 24.068], [9.393, 8.907, 20.255], [5.713, 1.879, 18.642], [6.832, 1.948, 20.407], [-0.142, 5.968, 16.545], [4.147, 5.38, 20.172], [6.932, 0.155, 18.569], [2.999, 7.118, 19.935], [9.632, 3.348, 13.243], [8.003, 7.138, 22.109], [2.71, 8.891, 24.06], [8.004, 0.139, 22.11], [-0.099, 1.894, 24.114], [8.27, 3.666, 19.984], [9.541, 7.155, 18.525], [0.278, 2.03, 18.754], [5.476, 0.146, 22.301], [2.75, 3.641, 22.103], [0.222, 3.643, 22.298], [4.003, 7.143, 23.688], [4.139, 1.781, 19.968], [6.592, 8.895, 22.594], [1.338, 1.895, 22.586], [6.876, 8.9, 20.488], [5.149, 1.894, 24.115], [7.117, 5.513, 16.8], [1.659, 3.691, 18.444], [0.222, 1.931, 16.594], [4.003, 0.143, 23.687], [9.256, 3.643, 23.692], [0.28, 8.913, 18.722], [1.618, 1.822, 20.337], [0.225, 7.143, 22.3], [5.477, 7.145, 22.303], [0.344, 5.396, 18.606], [4.003, 3.643, 23.687], [5.15, 5.393, 24.115], [7.002, 3.507, 18.348], [6.483, -0.174, 15.72], [9.785, 0.233, 18.593], [6.59, 1.895, 22.593], [2.708, 1.892, 24.057], [2.71, 5.395, 24.058], [-0.097, 5.392, 24.113], [9.256, 7.143, 23.692], [1.84, -0.077, 18.2], [8.331, 7.127, 20.143], [2.752, 7.139, 22.102], [4.151, 8.918, 20.15], [7.014, 7.142, 18.654], [8.001, 3.642, 22.11], [6.591, 5.394, 22.595], [5.15, 8.896, 24.114], [2.992, 0.08, 19.93], [6.849, 5.313, 20.412], [6.416, 1.774, 16.437], [1.583, 7.168, 18.518], [4.666, 10.067, 15.287], [9.391, 1.984, 20.289], [5.63, 5.393, 18.724], [0.555, 8.536, 13.738], [6.833, 8.715, 16.784], [4.447, -0.044, 18.047], [0.559, 8.469, 12.401], [5.738, 8.831, 18.789], [8.927, 3.382, 15.064], [6.129, 4.289, 14.57], [7.287, 5.283, 12.411], [2.901, 3.328, 12.036], [7.269, 9.514, 14.115], [-0.402, 8.748, 16.714], [1.638, 5.388, 20.386], [9.623, 3.67, 18.392], [1.13, 1.427, 15.911], [8.275, 7.145, 16.838], [3.107, 9.942, 16.458], [7.274, 3.63, 16.057], [0.552, 7.586, 15.485]]}, "run_times": ["melt and quench of 2 cells with the learned potential PET-MAD, 64 runs (167 atoms): 2,121 to 6,222 s each on 4 vCPUs (AMD EPYC, Intel Xeon).", "r²SCAN relaxation, 128 runs (167 atoms): 126 to 1,137 s each on 16 vCPUs (AMD EPYC, Intel Xeon).", "HSE06 single point, 4 runs (167 atoms): 639 to 1,405 s each on 16 vCPUs (AMD EPYC, Intel Xeon)."]}